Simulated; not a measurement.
{"formula": "Sr2InRhO6", "space_group": "P2_1/c", "property": "relaxed structure and formation energy", "method": {"name": "r²SCAN", "program": "dft", "known_error": "On oxides and halides in our tests, it missed measured formation enthalpies by 0.07 eV per atom and volumes by 1% on average. Its competing phases and elements may have used any of our builds. Put on one zero, their energies agreed within 0.13 meV per atom in nine of ten, but about one magnetic run in fifty ended in another state."}, "notes": ["A learned potential took the relaxation's first steps, and DFT finished it. No distortion of lower symmetry was looked for, except any that an order of spins or orbitals brings, so the crystal may be unstable against one.", "The hull is built from a list of measured and predicted phases of these elements, in the same method. Most of those were relaxed by a learned potential and then loosely by DFT, which in a few left the potential's cell as it was.", "In our tests the cohesive energies of 22 transition metals missed by 0.4 eV per atom on average, and a compound carries its elements' errors in proportion.", "A label such as O1 counts that element's sites, in the structure's order.", "Our list of phases has no other structure of this formula, so none was compared.", "Its gap is called direct or indirect in the zone of the magnetic cell, which is twice as large as the crystal's primitive cell and folds its bands.", "The calculation leaves out spin–orbit coupling, which is strong on Rh, and can change or remove the moments, and with them the order and any gap.", "r²SCAN can choose the wrong magnetic order, or give one to a crystal that really has none."], "caution": "Some of these results are doubtful; see the notes after them.", "values": {"formation_energy_eV_per_atom": -2.026, "energy_above_hull_meV_per_atom": 0, "cohesive_energy_eV_per_atom": 4.87, "band_gap_eV": 0.17, "gap_is_direct": false, "least_direct_gap_eV": 0.21, "density_g_per_cm3": 6.23, "volume_Å3_per_atom": 13.03, "magnetic_order": "antiferromagnetic", "kind_of_order_is_decided_in_this_method": false, "net_moment_μB_per_formula_unit": 0.0, "dimensions_of_bonding": 3, "is_polar": false, "nearest_neighbours_Å": {"Rh–O": 1.92, "In–O": 2.13, "Sr–O": 2.49}, "neighbours": {"Sr": "10 O at 2.49 to 3.22 Å [2 more O at 3.32 to 3.41 Å]", "In": "6 O (4 at 2.13 and 2 at 2.17 Å) [InO₆ octahedron]", "Rh": "6 O (2 at 1.92 and 4 at 1.99 Å) [RhO₆ octahedron]", "O1": "1 Rh at 1.99 Å, 1 In at 2.13 Å (Rh–O–In 157°) and 4 Sr (2 at 2.49 to 2.59 and 2 at 3.17 to 3.22 Å)", "O2": "1 Rh at 1.92 Å, 1 In at 2.17 Å (Rh–O–In 159°) and 3 Sr (1 at 2.55, 1 at 2.75 and 1 at 2.85 Å)", "O3": "1 Rh at 1.99 Å, 1 In at 2.13 Å (Rh–O–In 155°) and 3 Sr (1 at 2.50, 1 at 2.72 and 1 at 2.83 Å)"}, "shortest_distances_of_other_pairs_Å": {"Sr–Rh": 3.33, "Sr–In": 3.35, "Sr–Sr": 3.98}, "lowest_mixture_of_other_formulas": [{"formula": "SrRhO3", "space_group": "Cmcm", "share_of_atoms": 0.5, "formation_energy_eV_per_atom": -1.853, "structure_is_by_analogy": true}, {"formula": "SrIn2O4", "space_group": "Pnma", "share_of_atoms": 0.35, "formation_energy_eV_per_atom": -2.242, "structure_is_from": "the Materials Project"}, {"formula": "SrO2", "space_group": "C2/c", "share_of_atoms": 0.15, "formation_energy_eV_per_atom": -2.097, "structure_is_from": "OQMD"}], "energy_above_that_mixture_meV_per_atom": -1}, "structure": {"cell": {"a": 5.674, "b": 5.7, "c": 9.81, "beta": 124.75}, "sites": [["Sr", "4e", 0.2566, 0.0327, 0.751], ["In", "2a", 0, 0, 0], ["Rh", "2d", 0.5, 0, 0.5], ["O", "4e", 0.1887, 0.0186, 0.2592], ["O", "4e", 0.2673, 0.702, 0.0336], ["O", "4e", 0.3356, 0.2235, 0.0413]], "relaxed_in": "r²SCAN", "before_relaxation": {"source": "a calculated one from the Alexandria database", "space_group": "P2_1/c", "cell": {"a": 5.743, "b": 5.8, "c": 9.929, "beta": 125}, "sites": [["Sr", "4e", 0.2584, 0.0396, 0.7501], ["In", "2a", 0, 0, 0], ["Rh", "2d", 0.5, 0, 0.5], ["O", "4e", 0.1833, 0.0198, 0.261], ["O", "4e", 0.2615, 0.7009, 0.0393], ["O", "4e", 0.3441, 0.2215, 0.0429]]}}, "notes_on_the_results": {"notes": ["Through its 10 O, Sr shares faces with 2 Sr, 2 In and 2 Rh, edges with 4 Sr, 2 In and 2 Rh, and corners with 8 Sr. Through its 6 O, In shares faces with 4 Sr, edges with 4 Sr, and corners with 6 Rh. Through its 6 O, Rh shares faces with 4 Sr, edges with 4 Sr, and corners with 6 In.", "The formation energy is relative to fcc Sr (ferromagnetic in r²SCAN, unlike the real metal; the moments lower that metal by about 8 meV per Sr atom), tetragonal In, fcc Rh and O₂ molecules.", "The SrO₂ in the mixture lies 9 meV per atom below a measured form, which is in space group I4/mmm (COD 1010114).", "The magnetic order is undecided, since the lowest states are too close to rank with confidence.", "Without a U, the gap in r²SCAN of a compound with moments on an open d shell can be several times too narrow."]}, "run_times": {"relaxation_and_ground_state": ["The learned potential PET-MAD, first guess at the structure, which DFT may not use (20 atoms): 12 s on 4 vCPUs (AMD EPYC).", "r²SCAN single point, 2 runs (20 atoms): 15 s (96 k-points, light settings) and 31 s (36 k-points, spin-polarised) on 4 vCPUs (AMD EPYC).", "r²SCAN single point, 14 runs (spin-polarised): from 10 s (20 atoms, 100 k-points, light settings) to 91 s (40 atoms, 180 k-points) on 16 vCPUs (AMD EPYC), summing to 6.8 min.", "r²SCAN relaxation, 2 runs (spin-polarised): 43 s (40 atoms, 36 k-points, 6 steps) and 66 s (20 atoms, 150 k-points, 10 steps) on 16 vCPUs (AMD EPYC).", "r²SCAN single point with band energies, 2 runs (40 atoms, 180 k-points, spin-polarised): 94 s (bands at 30 k-points) and 3.1 min (bands at 156 k-points) on 16 vCPUs (AMD EPYC).", "Together these used 3.6 vCPU-hours."]}}